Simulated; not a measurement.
{"formula": "BiCd4O(BO3)3", "space_group": "Cm", "property": "refractive index and optical absorption", "method": {"name": "r²SCAN by independent particles, moved to HSE06's gap, without excitons, local fields, phonons or spin–orbit coupling", "program": "dft", "known_error": "In our tests on 54 crystals with direct gaps over 1.2 eV, it missed the refractive index measured below the gap by 3% on average, while Abbe numbers were about a quarter too high, and absorption near the edge was often only half the measured."}, "notes": ["If p, d or f levels of Bi form a band edge, spin–orbit coupling mixes them, which can shrink the spread between polarisations.", "The onsets share the error of HSE06's gap. In our tests on 56 compounds of Tl, Pb or Bi, HSE06 without spin–orbit coupling missed the measured gap by 0.5 eV on average, and was usually too wide.", "Coordinates of k are in the reciprocal axes of the conventional cell."], "caution": "Some of these results are doubtful; see the notes after them.", "structure": {"cell": {"a": 8.003, "b": 15.795, "c": 3.533, "beta": 99.86}, "sites": [["Bi", "2a", 0.0052, 0, -0.0053], ["Cd", "4b", 0.1482, 0.3854, 0.3417], ["Cd", "4b", 0.272, 0.1814, 0.6478], ["B", "2a", 0.3859, 0, 0.719], ["B", "4b", 0.4583, 0.3012, 0.0948], ["O", "2a", 0.213, 0, 0.5936], ["O", "2a", 0.8183, 0, 0.4242], ["O", "4b", 0.098, 0.1464, 0.0827], ["O", "4b", 0.3008, 0.3229, 0.898], ["O", "4b", 0.4785, 0.2298, 0.3165], ["O", "4b", 0.4696, 0.0763, 0.7789]], "relaxed_in": "r²SCAN", "starting_structure": "a measured one from the Crystallography Open Database"}, "values": {"refractive_index_at_long_wavelengths": 1.96, "electronic_permittivity": 3.83, "refractive_index_at_589_nm": 2.0, "refractive_index_at_589_nm_by_polarisation": {"at 12° from c": 1.98, "along b": 2.0, "at 22° from a": 2.03}, "birefringence_at_long_wavelengths": 0.046, "birefringence_at_589_nm": 0.052, "abbe_number": 27, "onset_of_direct_absorption_at_1_per_μm_eV": 4.2, "onset_above_band_gap_eV": 0.65, "onset_of_direct_absorption_at_10_per_μm_eV": 4.37, "direct_absorption_at_589_nm_per_μm": 0, "efficiency_of_an_ideal_solar_cell_0.5_μm_thick_by_direct_absorption_percent": 0.0}, "ground_state": {"method": "r²SCAN", "program": "dft", "energy_above_hull_meV_per_atom": 3, "magnetic_order": "none"}, "notes_on_the_results": {"notes": ["Every transition is moved up by 0.87 eV, which makes the least direct gap 4.20 eV, as in HSE06. The band gap in HSE06 is 3.55 eV, and without phonons nothing is absorbed between the two.", "The transition across r²SCAN's least direct gap, at the zone-boundary point k = (0.5, 0.5, 0), is allowed: its Kane energy 2|p|²/m is 1.20 eV, as a mean over polarisations.", "Some polarisation reaches 1 per μm at 4.20 eV, and at 4.28 eV all of them do, a spread of 0.08 eV. The first polarisation lies perpendicular to the bc plane and the last along c, 90° apart.", "Up to 11 eV, the mean ε₂, smoothed, has peaks of 2.5 at 5.3 eV and 4.0 at 7.0 eV.", "Spin–orbit coupling, which is left out, narrows the least direct gap by 0.32 eV, and may move the onsets by as much.", "The remaining notes are on the crystal's structure and ground state.", "Without spin–orbit coupling, a wide gap in r²SCAN of an oxide of Bi is typically within about 10% of the measured edge of absorption."]}, "run_times": {"this_property": ["HSE06 single point with band energies (18 atoms, 48 k-points, bands at 4 k-points): 51 s on 16 vCPUs (AMD EPYC).", "r²SCAN single point with independent-particle optics, 2 runs (18 atoms, 81 k-points): 44 s (1 k-point for the optics, 28 empty bands) and 12 min (50 empty bands) on 4 vCPUs (AMD EPYC).", "Together these used 66 vCPU-minutes."]}}